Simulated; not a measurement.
{"formula": "Cs5K3Cl8", "space_group": "R-3m", "property": "electric field gradients and quadrupole couplings", "method": {"name": "r²SCAN+rVV10", "program": "dft", "known_error": "In our tests on 74 crystals, 83 quadrupole couplings of various elements lay typically 10% from the measured ones, and within 25% four times in five, though small ones can be far off."}, "notes": ["The gradients are for atoms at rest. Vzz is the tensor's principal value of largest size. A coupling is the size of eQVzz/h, for the isotope's tabulated quadrupole moment Q (Stone, IAEA, INDC(NDS)-0833, 2021). A site's number counts its element's sites in the structure's order.", "The remaining notes are on the crystal's structure and ground state.", "The gap of a halide in r²SCAN+rVV10 is typically 25 to 35% too narrow, by our tests."], "caution": "Some of these results are doubtful; see the notes after them.", "values": {"sites": {"Cs1": {"Vzz_1e21_V_per_m2": 4.91, "asymmetry": 0.0, "isotope": "133Cs", "quadrupole_coupling_size_MHz": 0.407, "highest_NQR_line_MHz": 0.087}, "Cs2": {"Vzz_1e21_V_per_m2": -6.05, "asymmetry": 0.0, "isotope": "133Cs", "quadrupole_coupling_size_MHz": 0.502, "highest_NQR_line_MHz": 0.108}, "Cs3": {"Vzz_1e21_V_per_m2": -3.75, "asymmetry": 0.75, "isotope": "133Cs", "quadrupole_coupling_size_MHz": 0.311, "highest_NQR_line_MHz": 0.063}, "K": {"Vzz_1e21_V_per_m2": 0.57, "asymmetry": 0.98, "isotope": "39K", "quadrupole_coupling_size_MHz": 0.829, "highest_NQR_line_MHz": 0.476}, "Cl1": {"Vzz_1e21_V_per_m2": -0.21, "asymmetry": 0.0, "Vzz_axis": "along c", "isotope": "35Cl", "quadrupole_coupling_size_MHz": 0.423, "highest_NQR_line_MHz": 0.212}, "Cl2": {"Vzz_1e21_V_per_m2": -1.56, "asymmetry": 0.14, "Vzz_axis": "towards a neighbouring Cs", "isotope": "35Cl", "quadrupole_coupling_size_MHz": 3.08, "highest_NQR_line_MHz": 1.54}}}, "structure": {"cell": {"a": 9.399, "c": 23.323}, "sites": [["Cs", "3a", 0, 0, 0], ["Cs", "3b", 0, 0, 0.5], ["Cs", "9d", 0.5, 0, 0.5], ["K", "9e", 0.5, 0, 0], ["Cl", "6c", 0, 0, 0.259], ["Cl", "18h", 0.1597, 0.8403, 0.5902]], "relaxed_in": "r²SCAN+rVV10", "starting_structure": "a calculated one from the Alexandria database"}, "ground_state": {"method": "r²SCAN+rVV10", "program": "dft", "energy_above_hull_meV_per_atom": 43, "magnetic_order": "none"}, "notes_on_the_results": {"notes": ["By Löwdin's projections, Cl1's p orbital along the axis of Vzz holds 1.88 electrons, and the two across it 1.88 each on average; Cl2's p orbital along the axis of Vzz holds 1.84 electrons, and the two across it 1.87 each on average. These counts move charge from anions to cations, so they compare only between sites with like neighbours, and to about 0.03 electron. In our tests an imbalance of under 0.2 electron followed the gradient poorly.", "Where the asymmetry is near 1, Vzz's sign and axis say little."]}, "run_times": {"this_property": ["r²SCAN+rVV10 single point with electric field gradients (16 atoms, 4×4×4 k-mesh): 15 s on 4 vCPUs (AMD EPYC).", "r²SCAN+rVV10 single point (16 atoms, 4×4×4 k-mesh): 23 s on 4 vCPUs (AMD EPYC).", "Together these used 2.5 vCPU-minutes."]}}